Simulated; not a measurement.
{"step": "SiF3N(CH3)2* → SiF2N(CH3)2* + F*", "face": "C49-TiSi₂(021)", "about": "Part of a network of reactions for the thermal atomic layer deposition of TiSi2 on itself. The slab was cut from the crystal at rev-vdW-DF2's lattice (a = 3.537, b = 13.585, c = 3.572 Å), and is 8.6 Å thick, with its lowest 56% of atoms held and Si outermost. In rev-vdW-DF2 it had the lowest surface energy, by only 0.1%, of 34 endings of 9 low-index faces that aren't polar, each in its smallest cell, at chemical potentials midway between those of the film's equilibria with its two neighbouring solids. In rev-vdW-DF2's tests of this slab with Cl, CO and an adatom, a finer k-mesh than the energies' moved an energy of adsorption by up to 0.010 eV (0.7%), a wider cell (where the site was the same) by 0.01 eV (0.8%), and more held layers by 0.04 eV (3.3%), where the percentages are of those energies' mean size. By rev-vdW-DF2's static energies this ending would take up more Si even at the film's Si-poor limit, so a lone fragment here binds to a face that would probably be partly covered. The solid TiSi2 of a cycle's reactions is the usual form, against which this one's static energy is -0.015 eV an atom in rev-vdW-DF2. The film is taken to be this form of the crystal, though it may grow in another, or be amorphous.", "method": "Plane-wave PAW DFT in our DFT code. rev-vdW-DF2 made the structures and vibrations, from starts that learned potentials proposed, and r²SCAN+rVV10, optB88-vdW and RPBE are single points on those structures. optB88-vdW is close kin to rev-vdW-DF2, so their agreement shows little, and RPBE has no dispersion, so it binds large fragments too weakly. A star marks what is adsorbed. Each fragment is alone in its cell on a clean face, where a film that grows is crowded and rough. Energies are electronic, with no zero-point energy unless they say so. The slab is Ti30Si60, with its lowest 50 atoms held, in a cell of 1.36 nm² by 27.5 Å, with a dipole correction. Its k-mesh is 2×2 shifted for structures and 3×3 for energies, which are extrapolated from a Gaussian smearing of 0.2 eV. Each energy had a search for lower electronic states. rev-vdW-DF2's also tested for a magnet, and the other methods have spin only where it found one. Wavenumbers are with the slab held still, so by the reduced mass the stretch of a bond to one of its atoms is too low, by up to about half where that atom is much the lighter. Reactants and products are each at their lowest found, and apart, from runs that aren't among those timed here. For a metal complex that any cycle doses, a whole silane, H2, O2, O3 and N2O, that is only among the forms in which it lands from the gas. Free molecules and solids were relaxed in rev-vdW-DF2 too, in cells and meshes of their own, and each method has one cutoff for them and the slab. Atoms count as bonded within 1.22 times the sum of their covalent radii plus 0.1 Å, and hollows of different stacking aren't told apart.", "search": "The learned potential PET-MAD began 18 scans and 40 guesses with the bonds half made, and refined the lowest, which it also tried at 24 other places. Another learned potential climbed from 32 copies of the lowest tops. DFT tried 4 of the lowest paths, and a lower one may exist. Moves between sites and conformers are taken to be faster than the step. One calculator jumped between all these structures, which is the likely cause of any warning on its trajectory's energy.", "known_errors": ["Against 15 barriers of small molecules on Ru, Rh, Ir and NiAl, derived from measurements (three are those of functionals that match molecular beams, one of them RPBE), the mean absolute error was 0.41 eV (46% of the mean size) in rev-vdW-DF2, 0.50 (55%) in r²SCAN+rVV10, 0.35 (39%) in optB88-vdW and 0.16 (18%) in RPBE. On average rev-vdW-DF2 put the 7 from the gas 0.56 eV (77%) too low, the 5 splittings on the surface 0.29 eV (31%) too low and the 3 recombinations 0.28 eV (22%) too high. In rev-vdW-DF2, 29 differences between them of over 0.2 eV (0.87 on average) were 58% off, and 86% had the right sign. So rev-vdW-DF2 missed our pass mark (0.2 eV and 25%, with differences under 50% off and 85% right in sign). RPBE met it. Trends between faces are barely tested. No measured case had a halogen, a precursor or a large ligand, or was on Mo or a silicide.", "A random 162 steps were searched again on PET-MAD alone, about three times as hard and from another seed. In rev-vdW-DF2 its top was over 0.1 eV lower (about 14% of a typical barrier) in 24, and that much higher in 11. Only 10 of the lower ones were converged saddles that lead to the products, and those were at most 0.5 eV lower.", "As a test of the program alone, VASP made r²SCAN+rVV10 single points on the same structures for 1099 steps of smaller fragments without spin. Its barriers differed from our DFT code's by a mean 0.004 eV (0.6% of their mean size), and by at most 0.03."], "outcome": "The top is a saddle that was converged on DFT's forces, with a negative curvature along its mode. DFT relaxations from its two sides gave the structures before and after it. Those could stop at 0.05 eV/Å, so either may be a shelf and no true minimum. It's the highest point of a path of several stages, not all of which DFT followed. The reactants are still whole on both sides of this saddle, so it only changes how they're bound. A further search went on from there towards the products, and its top lies 0.11 eV lower in rev-vdW-DF2.", "top_above_the_reactants_eV": {"rev-vdW-DF2": 0.55, "r²SCAN+rVV10": 0.52, "optB88-vdW": 0.6, "RPBE": 0.87, "range": "0.35 eV, 55% of their mean size (0.08 eV without RPBE)"}, "top_above_the_free_molecule_eV": {"rev-vdW-DF2": 0.02, "r²SCAN+rVV10": -0.04, "optB88-vdW": -0.03, "RPBE": 1.09, "range": "1.13 eV, 383% of their mean size (0.06 eV without RPBE)", "signs": "differ, but only by RPBE's"}, "reaction_energy_eV": {"rev-vdW-DF2": -0.37, "r²SCAN+rVV10": -0.38, "optB88-vdW": -0.26, "RPBE": 0.22, "range": "0.60 eV, 195% of their mean size (0.12 eV without RPBE)", "signs": "differ, but only by RPBE's"}, "rates": {"about": "By transition-state theory, at kT/h over the highest in free energy of the top and the two sides, with no tunnelling, diffusion or count of equivalent paths. Where two fragments meet, a constant is per site, and is to be multiplied by both coverages. The adsorbate's atoms vibrate harmonically on a rigid slab, with imaginary modes and those under 50 cm⁻¹ raised to that, which understates the entropy of what is loosely bound.", "°C": [200, 300, 400], "forward": {"rev-vdW-DF2_zero_point_change_to_the_top_eV": 0.0, "rev-vdW-DF2_prefactor_over_the_top_at_300_°C_per_s": "1.2e+11", "log10_rate_constant_per_s": {"rev-vdW-DF2": [5.3, 6.3, 7.0], "r²SCAN+rVV10": [5.6, 6.5, 7.2], "optB88-vdW": [4.8, 5.8, 6.6], "RPBE": [1.8, 3.4, 4.6], "range": [3.8, 3.1, 2.6], "range_without_RPBE": [0.8, 0.7, 0.6]}}, "backward": {"rev-vdW-DF2_zero_point_change_to_the_top_eV": 0.02, "rev-vdW-DF2_prefactor_over_the_top_at_300_°C_per_s": "5.9e+12", "log10_rate_constant_per_s": {"rev-vdW-DF2": [2.8, 4.6, 5.8], "r²SCAN+rVV10": [2.9, 4.6, 5.8], "optB88-vdW": [3.4, 5.0, 6.2], "RPBE": [5.6, 6.8, 7.7], "range": [2.8, 2.2, 1.9], "range_without_RPBE": [0.6, 0.4, 0.4]}}, "from_the_gas": {"about": "Of an ideal gas that is trapped at every collision, and then either leaves or takes this step, on 15 sites a nm².", "collisions_per_site_and_s_at_10_Pa": [7100.0, 6500.0, 6000.0], "log10_chance_per_collision": {"rev-vdW-DF2": [-6.6, -6.4, -6.2], "r²SCAN+rVV10": [-6.0, -5.8, -5.7], "optB88-vdW": [-6.0, -5.9, -5.8], "RPBE": [-17.9, -15.7, -14.2], "range": [11.9, 9.9, 8.5], "range_without_RPBE": [0.6, 0.6, 0.5]}}}, "in_rev-vdW-DF2": {"apart": {"SiF3N(CH3)2*": "no bond to the slab", "SiF2N(CH3)2*": "N to 1 Si; Si to 1 Si and 1 Ti", "F*": "F to 1 Si and 1 Ti"}, "along_the_path": {"before": {"eV_against_the_top_on_the_structures_mesh": -0.55, "parting_Si10–F13_Å": 1.58, "bonded": "no bond to the slab"}, "top": {"eV_against_the_top_on_the_structures_mesh": 0.0, "parting_Si10–F13_Å": 1.63, "bonded": "N to 1 Si; Si to 1 Si"}, "after": {"eV_against_the_top_on_the_structures_mesh": -0.29, "parting_Si10–F13_Å": 1.85, "bonded": "N to 1 Si; Si to 1 Si; F to 1 Ti"}}, "at_the_top": {"bonds_to_the_slab_Å": {"N5–Si(s)": [2.07], "Si10–Si(s)": [2.72]}, "own_bonds_Å": {"C1–N5": 1.5, "N5–C6": 1.5, "N5–Si10": 1.84, "Si10–F11": 1.62, "Si10–F12": 1.63, "Si10–F13": 1.63}, "bader_charge_e": -0.32, "bader_charges_e": {"C1": 0.27, "N5": -1.47, "C6": 0.27, "Si10": 2.99, "F11": -0.84, "F12": -0.87, "F13": -0.87}, "work_function_eV": {"clean": 4.95, "with_it": 4.74}, "largest_move_of_a_slab_atom_Å": 0.11, "wavenumbers_cm-1": "83i 32 45 74 113 130 179 201 223 229 247 295 301 323 397 408 474 575 670 796 865 891 985 1077 1092 1148 1206 1384 1412 1421 1431 1441 1451 2939 2941 3014 3014 3048 3050", "structure_Å": "C1 0.00 0.00 2.73; H2 -0.70 -0.83 2.53; H3 0.08 0.17 3.81; H4 0.98 -0.25 2.32; N5 -0.52 1.24 2.07; C6 -1.83 1.58 2.73; H7 -2.55 0.77 2.53; H8 -1.67 1.69 3.82; H9 -2.22 2.52 2.33; Si10 0.67 2.62 2.28; F11 0.75 2.72 3.90; F12 2.13 1.93 2.12; F13 -0.23 3.97 2.12; Si(s) -0.92 0.78 0.10; Si(s) 1.26 3.29 -0.29"}}, "notes": ["SiF3N(CH3)2* is taken as it lands from the gas, with no full bond from its Si to the slab. A form with one may be much lower, and may be the one in which it lands on another face.", "In RPBE the reactant lies above the free molecule at this structure, so that method's rates here mean little."], "run_times": ["a search for a fragment's poses with the learned potential PET-MAD (103 atoms): 1,686 s on 16 vCPUs (Intel Xeon).", "a search for a step's saddles with the learned potential PET-MAD, 2 runs (103 atoms): 1,355 to 1,967 s each on 16 vCPUs (AMD EPYC, Intel Xeon).", "rev-vdW-DF2 search for a saddle and its ends in our DFT code, with the learned potential PET-MAD choosing the steps, 3 runs (103 atoms): 1,397 to 3,782 s each on 16 vCPUs (Intel Xeon).", "rev-vdW-DF2 relaxation of a slab in our DFT code (90 atoms): 52 s on 16 vCPUs (Intel Xeon).", "rev-vdW-DF2 single point on a slab in our DFT code, with a search for lower electronic states, 3 runs (90 to 103 atoms): 22 to 356 s each on 16 vCPUs (AMD EPYC, Intel Xeon).", "r²SCAN+rVV10 single point on a slab in our DFT code, with a search for lower electronic states, 2 runs (90 to 103 atoms): 124 to 429 s each on 16 vCPUs (AMD EPYC, Intel Xeon).", "optB88-vdW single point on a slab in our DFT code, with a search for lower electronic states, 2 runs (90 to 103 atoms): 68 to 71 s each on 16 vCPUs (Intel Xeon).", "RPBE single point on a slab in our DFT code, with a search for lower electronic states, 2 runs (90 to 103 atoms): 38 to 97 s each on 16 vCPUs (AMD EPYC).", "searches for saddles and their ends with a learned potential, and not DFT (103 atoms): 15 s on one shared H100.", "rev-vdW-DF2 force constants of an adsorbate by finite differences in our DFT code, 3 runs (103 atoms): 316 to 1,438 s each on 16 vCPUs (AMD EPYC, Intel Xeon)."]}